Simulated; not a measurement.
{"formula": "PaPtBe", "space_group": "P6_3/mmc", "property": "optical response and colour of a metal", "method": {"name": "r²SCAN", "program": "dft", "known_error": "In our tests on 21 metals, its reflectance near 633 nm missed the measured one by 4 percentage points in the median, but by 19 to 28 in copper, TiN and AuAl₂, and in an earlier test by 38 in VN."}, "notes": ["The spectrum is that of independent particles, without local fields or spin–orbit coupling. The free electrons' damping isn't calculated, but taken as 0.1 eV. The transitions between bands are smeared by 0.1 eV, and their lifetimes, which would smooth peaks and dips, are left out.", "A reflectance is a flat surface's at normal incidence, and the colour is that of its mirror reflection in daylight. They and ε are means over polarisations. The film is free-standing and has that mean ε, and the sunlight is AM1.5G. The sphere is far smaller than the wavelength, and a value for a range is a mean over photon energy.", "These are the figures of the magnetic order that is given, and can change much with that order. The plasma energy and colour can be far off if the moments are false. Correlation, which makes the electrons of a narrow f band heavier, is left out, so the real plasma energies are probably lower. r²SCAN misplaces the f levels of Pa, so the transitions from or to them are unreliable.", "The lowest plasmon is taken as the first energy at which ε₁ rises through zero with an ε₂ under 2, or under 5 if that zero is sharp. The strongest peak of energy loss can lie far higher. Over 8 eV ε₁ often grazes zero, so the plasmon can be many eV wide, and another zero could have counted. Its energy hasn't been tested against measurement.", "The remaining notes are on the crystal's structure and ground state.", "Few compounds of Pa have been made, so a missing competing phase is likelier than usual.", "DFT can miss strong correlation in the 5f bands of protactinium, so the real states at the Fermi level may be quite different."], "caution": "The crystal's structure or ground state is in some doubt; see the notes after the results.", "structure": {"cell": {"a": 4.235, "c": 6.808}, "sites": [["Pa", "2a", 0, 0, 0], ["Pt", "2c", "1/3", "2/3", 0.25], ["Be", "2d", "1/3", "2/3", 0.75]], "relaxed_in": "r²SCAN", "starting_structure": "a calculated one from the Open Quantum Materials Database"}, "values": {"unscreened_plasma_energy_of_free_electrons_eV": 3.52, "least_unscreened_plasma_energy_over_polarisations_eV": 2.4, "polarisation_of_plasmon_and_onset": "along c", "lowest_plasmon_eV": 14.42, "interband_onset_eV": null, "reflectance_percent": {"450 nm": 50, "550 nm": 53, "633 nm": 57, "650 nm": 58}, "permittivity_at_633_nm": {"ε1": -1.4, "ε2": 22}, "interband_ε2": {"0.5 eV": 26, "0.75 eV": 29, "1 eV": 30, "1.25 eV": 33, "1.5 eV": 35, "2 eV": 21, "3 eV": 17, "5 eV": 12}, "plasmonic_quality_−ε1/ε2_at_633_nm": 0.06, "colour_CIELAB": {"L*": 78, "a*": 2, "b*": 3, "C*": 3}, "sunlight_absorbed_by_an_opaque_piece_percent": 43, "daylight_through_a_10_nm_film_percent": 23, "width_of_hyperbolic_range_eV": 0.0, "absorption_of_a_small_sphere_in_water_um2_per_um3": {"400 to 700 nm": 13, "700 to 1350 nm": 4.0}, "mean_interband_ε2_from_800_to_2500_nm": 31}, "ground_state": {"method": "r²SCAN", "program": "dft", "energy_above_hull_meV_per_atom": 7, "magnetic_order": "ferromagnetic", "kind_of_order_is_decided_in_this_method": false}, "notes_on_the_results": {"notes": ["The free electrons' plasma energy is 3.52 eV (2.4 across c and 5.1 along c). The plasmon is given for light polarised along c, where the crystal conducts best. That polarisation's ε₁ first rises through zero at 1.36 eV, but with an ε₂ of 17 that is too damped to count as a plasmon. The lowest zero that is sharp, or has little loss, is the plasmon at 14.42 eV.", "Up to 8 eV, the mean ε₂ of the transitions between bands has local peaks of 35 at 1.5 eV and 13 at 4.7 eV. For light polarised along c, the ε₂ of the transitions between bands is already over 1 at 0.3 eV, the lowest energy that is looked at, so no onset is given. A clear window, in which it stays under 1 just above the plasmon, is looked for only where the plasmon lies under 5 eV.", "At 633 nm, by axis, ε is −5.5 + 24i across c and 6.7 + 19i along c. Depending on the polarisation, it reflects 61% across c and 49% along c, a contrast of 12 points.", "The absorption of a small sphere of it in water has no strong, clear peak between 0.5 and 5 eV, but rises to 40 μm² per μm³ by 5 eV. The sphere's plasmon needs ε₁ near −3.5 and a small ε₂.", "From 1.63 eV to 2.53 eV, ε₁ is negative for one polarisation and positive for another, and that is the widest of several such stretches. But to count as hyperbolic it has to be larger in size than ε₂ in both, and no such range is 0.05 eV wide. Within that stretch it comes nearest at 2.00 eV, where ε is −5.2 + 22i across c and 7.3 + 19i along c.", "The remaining notes are on the crystal's structure and ground state.", "The magnetic order is undecided, since a rougher run with opposed spins, which are slight within the atomic spheres, ended near or below parallel spins and wasn't followed up. DFT often gives a metal weak moments that the real one lacks, so this one's may not be real.", "The moments vanish in a run with spin–orbit coupling, so the magnetic order that is given may exist only without it."]}, "run_times": {"this_property": ["r²SCAN single point with independent-particle optics (6 atoms, 1,152 k-points, 66 empty bands, k·p interpolation between the k-points, spin-polarised): 18 min on 4 vCPUs (Intel Xeon)."]}}